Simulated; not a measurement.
{"formula": "Bi4MnSe7", "space_group": "C2/m", "property": "infrared spectrum", "method": {"name": "r²SCAN+rVV10, from the harmonic vibrations at Γ and the Born charges, with those charges from Berry phases, and with the electronic permittivity in PBEsol+U (U = 3.9 eV on Mn)", "program": "dft", "known_error": "In our tests of r²SCAN on 200 measured infrared and Raman lines of 41 crystals, half of the frequencies were within 1.6% and nine in ten within 7%, soft ones worst, but no intensity was compared with a measurement; none of those tests was on a magnet."}, "notes": ["By symmetry, the optical modes are 10Ag + 5Bg, seen in Raman spectra alone; and 6Au + 12Bu, seen in infrared spectra alone.", "Only a few kinds of bond are examined in naming a mode's motion, so it may also stretch others.", "The lines are at their harmonic, transverse frequencies, and a negative one is imaginary. Stability away from Γ wasn't calculated. Intensities are areas, averaged over directions and for a mole of the formula as it's written. A relative one has the largest as 100, and is null where symmetry forbids the line. Brackets give the direction of the field that is absorbed. Only the main shares of the kinetic energy are given.", "The remaining notes are on the crystal's structure and ground state.", "A non-collinear magnetic order, of which none was calculated, may be lower.", "The ground state's band edges weren't searched for again with spin–orbit coupling, so its gap with that may be too wide. The ground state's two gaps alone don't show whether spin–orbit coupling has inverted the bands.", "Without spin–orbit coupling, the gap in r²SCAN+rVV10 of a compound of Pb, Bi or Po can be far wider than the real one, as it is in PbTe and Bi₂Te₃.", "With spin–orbit coupling a gap in r²SCAN+rVV10 is usually too narrow, unless the bands are inverted, so it needn't be nearer the real one than the gap without.", "r²SCAN+rVV10 can choose the wrong magnetic order, or give one to a crystal that really has none."], "caution": "Some of these results are doubtful; see the notes after them.", "structure": {"cell": {"a": 13.381, "b": 4.106, "c": 12.397, "beta": 104.91}, "sites": [["Bi", "4i", 0.1221, 0, 0.4275], ["Bi", "4i", 0.3204, 0, 0.1604], ["Mn", "2a", 0, 0, 0], ["Se", "2d", 0, 0.5, 0.5], ["Se", "4i", 0.028, 0, 0.8014], ["Se", "4i", 0.258, 0, 0.6464], ["Se", "4i", 0.3519, 0, 0.9497]], "relaxed_in": "r²SCAN+rVV10", "starting_structure": "a calculated one, made by putting other elements into a structure from the Materials Project or the Crystallography Open Database and relaxing it with the learned potential PET-OMat"}, "values": {"infrared_active_lines": 18, "strongest_line_cm-1": 61, "its_intensity_km_per_mol": 2224, "total_intensity_km_per_mol": 6345, "highest_polar_longitudinal_frequency_cm-1": 229, "lines": [{"frequency_cm-1": -4, "symmetry": "Bu (⊥ b)", "relative_intensity": 2, "raman_active": false, "kinetic_energy": "Se 81%, Bi 18%"}, {"frequency_cm-1": 20, "symmetry": "Au (∥ b)", "relative_intensity": 2, "raman_active": false, "kinetic_energy": "Bi 66%, Se 31%"}, {"frequency_cm-1": 32, "symmetry": "Bg", "relative_intensity": null, "raman_active": true, "kinetic_energy": "Bi 90%"}, {"frequency_cm-1": 35, "symmetry": "Bu (⊥ b)", "relative_intensity": 4, "raman_active": false, "kinetic_energy": "Bi 53%, Se 44%"}, {"frequency_cm-1": 45, "symmetry": "Bu (⊥ b)", "relative_intensity": 14, "raman_active": false, "kinetic_energy": "Bi 75%, Se 24%"}, {"frequency_cm-1": 49, "symmetry": "Ag", "relative_intensity": null, "raman_active": true, "kinetic_energy": "Bi 86%"}, {"frequency_cm-1": 61, "symmetry": "Au (∥ b)", "relative_intensity": 100, "raman_active": false, "kinetic_energy": "Se 60%, Bi 39%", "motion": "stretches Bi–Se"}, {"frequency_cm-1": 63, "symmetry": "Bg", "relative_intensity": null, "raman_active": true, "kinetic_energy": "Bi 93%"}, {"frequency_cm-1": 66, "symmetry": "Ag", "relative_intensity": null, "raman_active": true, "kinetic_energy": "Bi 67%, Se 33%"}, {"frequency_cm-1": 69, "symmetry": "Au (∥ b)", "relative_intensity": 0, "raman_active": false, "kinetic_energy": "Se 39%, Mn 33%, Bi 28%"}, {"frequency_cm-1": 73, "symmetry": "Ag", "relative_intensity": null, "raman_active": true, "kinetic_energy": "Bi 82%, Se 18%"}, {"frequency_cm-1": 80, "symmetry": "Bu (⊥ b)", "relative_intensity": 22, "raman_active": false, "kinetic_energy": "Se 62%, Mn 20%, Bi 18%"}, {"frequency_cm-1": 81, "symmetry": "Au (∥ b)", "relative_intensity": 27, "raman_active": false, "kinetic_energy": "Mn 56%, Se 40%", "motion": "stretches Mn–Se"}, {"frequency_cm-1": 101, "symmetry": "Ag", "relative_intensity": null, "raman_active": true, "kinetic_energy": "Bi 70%, Se 30%"}, {"frequency_cm-1": 102, "symmetry": "Bu (⊥ b)", "relative_intensity": 50, "raman_active": false, "kinetic_energy": "Se 44%, Mn 44%", "motion": "stretches Mn–Se and Bi–Se"}, {"frequency_cm-1": 104, "symmetry": "Bg", "relative_intensity": null, "raman_active": true, "kinetic_energy": "Se 100%"}, {"frequency_cm-1": 111, "symmetry": "Bu (⊥ b)", "relative_intensity": 3, "raman_active": false, "kinetic_energy": "Se 60%, Mn 25%, Bi 16%", "motion": "stretches Bi–Se and Mn–Se"}, {"frequency_cm-1": 116, "symmetry": "Ag", "relative_intensity": null, "raman_active": true, "kinetic_energy": "Se 80%, Bi 20%", "motion": "stretches Bi–Se"}, {"frequency_cm-1": 121, "symmetry": "Bg", "relative_intensity": null, "raman_active": true, "kinetic_energy": "Se 93%", "motion": "stretches Bi–Se"}, {"frequency_cm-1": 127, "symmetry": "Ag", "relative_intensity": null, "raman_active": true, "kinetic_energy": "Se 82%, Bi 18%", "motion": "stretches Bi–Se"}, {"frequency_cm-1": 134, "symmetry": "Bu (⊥ b)", "relative_intensity": 2, "raman_active": false, "kinetic_energy": "Se 50%, Mn 25%, Bi 25%"}, {"frequency_cm-1": 135, "symmetry": "Bg", "relative_intensity": null, "raman_active": true, "kinetic_energy": "Se 91%", "motion": "stretches Bi–Se"}, {"frequency_cm-1": 138, "symmetry": "Au (∥ b)", "relative_intensity": 2, "raman_active": false, "kinetic_energy": "Se 92%"}, {"frequency_cm-1": 143, "symmetry": "Bu (⊥ b)", "relative_intensity": 37, "raman_active": false, "kinetic_energy": "Se 73%, Bi 26%", "motion": "stretches Bi–Se"}, {"frequency_cm-1": 153, "symmetry": "Au (∥ b)", "relative_intensity": 2, "raman_active": false, "kinetic_energy": "Se 100%", "motion": "stretches Bi–Se"}, {"frequency_cm-1": 156, "symmetry": "Ag", "relative_intensity": null, "raman_active": true, "kinetic_energy": "Se 93%"}, {"frequency_cm-1": 162, "symmetry": "Ag", "relative_intensity": null, "raman_active": true, "kinetic_energy": "Se 79%, Bi 21%", "motion": "stretches Bi–Se"}, {"frequency_cm-1": 163, "symmetry": "Bu (⊥ b)", "relative_intensity": 2, "raman_active": false, "kinetic_energy": "Se 85%", "motion": "stretches Bi–Se"}, {"frequency_cm-1": 171, "symmetry": "Bu (⊥ b)", "relative_intensity": 5, "raman_active": false, "kinetic_energy": "Se 93%", "motion": "stretches Bi–Se"}, {"frequency_cm-1": 172, "symmetry": "Ag", "relative_intensity": null, "raman_active": true, "kinetic_energy": "Se 83%, Bi 17%", "motion": "stretches Bi–Se"}, {"frequency_cm-1": 178, "symmetry": "Ag", "relative_intensity": null, "raman_active": true, "kinetic_energy": "Se 88%", "motion": "stretches Bi–Se"}, {"frequency_cm-1": 187, "symmetry": "Bu (⊥ b)", "relative_intensity": 0, "raman_active": false, "kinetic_energy": "Se 77%, Bi 21%", "motion": "stretches Bi–Se"}, {"frequency_cm-1": 223, "symmetry": "Bu (⊥ b)", "relative_intensity": 9, "raman_active": false, "kinetic_energy": "Mn 67%, Se 32%", "motion": "stretches Mn–Se"}]}, "ground_state": {"method": "r²SCAN+rVV10", "program": "dft", "energy_above_hull_meV_per_atom": 11, "magnetic_order": "antiferromagnetic"}, "notes_on_the_results": {"notes": ["Those differ slightly, which adds to the error of any difference between the runs, and can by itself fail a check.", "HSE06 gave no electronic permittivity. One of its runs stopped before its end. So PBEsol stood in for HSE06, with a U of 3.9 eV on Mn. In our tests PBEsol+U's value was 8 to 34% above HSE06's in seven magnets, and 81% in one with a narrow gap, so it doesn't compare well with another crystal's in HSE06.", "The Born charges, as means over directions and each element's atoms, are 5.64 for Bi, 3.02 for Mn and −3.65 for Se. A line's dipole needn't follow from the mean Born charges, since their principal values run from 4.13 to 7.57 for Bi, from 1.72 to 4.18 for Mn and from −7.06 to −1.21 for Se.", "The lowest vibration at Γ, at 4i cm⁻¹, is too near zero to tell whether the crystal would distort.", "Spin–orbit coupling more than halves the gap in r²SCAN+rVV10, so these values, which leave it out, may be far off."]}, "run_times": {"this_property": ["r²SCAN+rVV10 finite-difference Γ-point phonons with their ground state (24 atoms, 42 k-points, spin-polarised): 30 min on 16 vCPUs (Intel Xeon).", "r²SCAN+rVV10 single point with Berry-phase polarisation, 25 runs (24 atoms, 81 k-points, spin-polarised): 41 s to 4.6 min each on 16 vCPUs, summing to 66 min.", "HSE06 single point (24 atoms, 16 k-points, spin-polarised): 58 s on 16 vCPUs (AMD EPYC).", "HSE06 DFPT permittivity and Born charges with their ground state, unfinished (24 atoms, 16 k-points, spin-polarised): 10 h on 32 vCPUs (Intel Xeon).", "PBEsol+U single point (24 atoms, 18 k-points, spin-polarised): 30 s on 4 vCPUs (AMD EPYC).", "PBEsol+U single point (24 atoms, 60 k-points, spin-polarised): 28 s on 16 vCPUs (Intel Xeon).", "PBEsol+U single point with band energies, 2 runs (24 atoms, 60 k-points, spin-polarised): 29 s (bands at 14 k-points) and 66 s (bands at 82 k-points) on 16 vCPUs (Intel Xeon).", "PBEsol+U DFPT permittivity and Born charges with their ground state (24 atoms, 42 k-points, 120-point k-mesh for the density and further k-points of its own for the field's response, spin-polarised): 5.9 min on 32 vCPUs (Intel Xeon).", "r²SCAN+rVV10 finite-difference Γ-point phonons with their ground state (24 atoms, 140 k-points, spin-polarised): 4.7 h on 16 vCPUs (Intel Xeon).", "Together these used 426 vCPU-hours."]}}